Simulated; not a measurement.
{"formula": "Cu4Zn5Ga", "space_group": "C2/m", "property": "Bader charges", "method": {"name": "r²SCAN, with Bader's analysis of the density", "program": "our DFT code", "known_error": "In our tests on over 100 crystals, our DFT code's and VASP's mean charges of an element differed by 0.01 e in the median, and by about 0.3 e at most, in perchlorates, where our DFT code's match a calculation with all the electrons."}, "notes": ["Sites are numbered by element in the order of the structure's list, and are given only where an element's atoms differ by 0.05 e or more.", "A Bader charge is not an oxidation state: in a salt it's usually smaller, and in an alloy it also counts how the atoms share the space.", "Our own script averages the atoms' charges, and gives any maximum of the density on a bond between two like atoms of a non-metal or metalloid to those atoms.", "Electrons between the atoms, as in an electride, count as an atom's unless the density has a maximum there."], "values": {"mean_charges_e": {"Cu": -0.2, "Zn": 0.12, "Ga": 0.2}, "charges_of_unlike_sites_e": {"Cu1": -0.18, "Cu2": -0.23, "Zn1": 0.23, "Zn2": 0.12, "Zn3": 0.08}, "mean_basin_volumes_Å3": {"Cu": 12.8, "Zn": 14.2, "Ga": 14.8}}, "structure": {"cell": {"a": 12.787, "b": 3.94, "c": 6.247, "beta": 119.4}, "sites": [["Cu", "4i", 0.177, 0, 0.4295], ["Cu", "4i", 0.4771, 0, 0.7162], ["Zn", "2a", 0, 0, 0], ["Zn", "4i", 0.3197, 0, 0.2633], ["Zn", "4i", 0.3332, 0, 0.8752], ["Ga", "2c", 0, 0, 0.5]], "relaxed_in": "r²SCAN", "starting_structure": "a calculated one from the Alexandria database"}, "ground_state": {"method": "r²SCAN", "program": "our DFT code", "energy_above_hull_meV_per_atom": 68, "magnetic_order": "none"}, "run_times": {"this_property": ["Our DFT code, r²SCAN single point with Bader charges (10 atoms, 648 k-points): 13 s on 16 vCPUs (AMD EPYC)."]}}